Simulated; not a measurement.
{"material": "amorphous SiO₂/largely crystalline HfO₂ with an oxide layer of 75% Ag and 25% C", "family": "dipole layers between amorphous silica and largely crystalline hafnia", "design": {"dopant": "C", "codopant": "Ag", "share": 75}, "added_cations_1e14_per_cm2": {"Ag": 5.44, "C": 1.81}, "method": "Learned potentials made this structure. NEP89 quenched the two films, and PET-MAD relaxed them, and then, with every mass set to 25 u, melted the middle of the stack at 5000 K, held it at 3200 K for 4.5 ps, cooled it to 1400 K in 9 ps and then to 100 K, and relaxed it. r²SCAN at 500 eV (PAW, Γ point, dipole correction) then relaxed it for up to 12 steps, towards 0.12 eV/Å. Atoms tagged 0 stayed where the potentials put them, and those tagged 2 moved as one body. The undoped stacks' and crystalline oxides' values were calculated beforehand in the DFT code, with the same PAW files. A threshold shift is the vacuum step of a blank, which is the same stack with a layer of HfO₂, less this stack's. In trials with C alone, no chain of bonds joined the silica to the hafnia in 12 of 16 cells. The shift of such a cell is that of two separate faces with the oxide between them, and not of a bonded gate stack. About half of the carbon was free CO₂.", "check_against_measurements": "This method missed its check: for six elements, differences between mean shifts were 0.32 V off, where 0.25 was allowed and predicting no change gives 0.44. That supports a large change's direction, and not its size. The other quantities are unchecked. No measured shift was compared for Ag. No measured shift was compared for C.", "limits": "There is no silicon channel, gate metal or fixed charge, and the layer was put at the interface by hand. The potentials have no explicit long-range electrostatics. PET-MAD's energies favour large dipoles more than r²SCAN's do, so it probably exaggerates differences between layers. The slab's free faces can set its gap. The melt's height is fixed by an assumed volume for each oxide, which the added thickness mostly repeats.", "note": "This is one small glass. Its step scatters from glass to glass by 0.6 to 1.2 V, depending on the layer, so only the mean of many is a prediction. A state's shares are as the DFT code divides it among the atoms, and another division would give other shares.", "zero_of_the_shifts": "The blank only adds HfO₂ to HfO₂, which should shift nothing, yet its vacuum step lies 0.26 ± 0.05 V from that of the stack with no layer, for an unknown cause. So the zero of these shifts is unsure by about that much, and those from the blank were mostly more negative than the measured ones.", "threshold_shift_of_all_cells_V": {"mean": -0.906, "standard_error": 0.093, "cells": 125, "mean_from_the_stack_with_no_layer": -0.631}, "r2SCAN": {"vacuum_step_hafnia_less_silica_eV": -2.015, "slab_gap_eV": 2.126, "highest_filled_state_shares": {"O": 0.36, "Si": 0.02, "Hf": 0.0, "Ag": 0.61, "C": 0.0}, "lowest_empty_state_shares": {"O": 0.35, "Si": 0.03, "Hf": 0.02, "Ag": 0.59, "C": 0.0}, "threshold_shift_V": 0.071, "largest_force_left_eV_per_angstrom": 0.351, "dopants": {"Ag": {"effective_coordination_number": 2.89, "oxygen_bond_angstrom": 2.296, "share_of_its_oxygens_on_Si": 0.67, "share_of_its_oxygens_on_Hf": 0.5}, "C": {"effective_coordination_number": 2.38, "oxygen_bond_angstrom": 1.22, "share_of_its_oxygens_on_Si": 0.0, "share_of_its_oxygens_on_Hf": 0.6}}, "Si_O_Si_bridges": 43, "oxygens_on_one_Si": 10, "O_O_bonds": 0}, "structure_from_the_learned_potentials": {"cell_angstrom": [10.5, 10.5, 29.0], "elements": "O O O O O Si Si O Si Si Si Si O O O O O O Si O O O Si O Si Si O Si Si O O O O O O Si O O O O Si O O O O Si Si Si O O O Si Si Si O O O O O O O Si O O O Si O O Si Si O O Hf Hf O Hf Hf O Hf O O O O O Hf O O O O Hf O O Hf Hf Hf Hf Hf O Hf O O Hf Hf O O O O O O O O Hf O O Hf O Hf O O O O O Hf O O Hf O O O O O Hf O O O O Hf O Hf O O O Hf O Ag O Ag O Ag O O Ag C O O Ag O C Ag", "tags": "111000101010110100111100010011000101110011101011010100111101110001110000212121122211121111122121111122212111222222222221211111122122211121121222111111111111111", "positions_angstrom": [[7.277, 0.537, 9.825], [1.409, 7.638, 9.94], [8.828, 7.127, 13.117], [3.056, 2.138, 5.304], [9.836, 2.84, 7.596], [6.588, 8.017, 8.553], [8.997, 5.77, 12.156], [6.633, 6.939, 7.349], [2.819, 8.24, 9.416], [5.746, 5.693, 6.861], [5.97, 1.282, 10.399], [9.728, 3.36, 6.042], [9.63, 9.986, 10.436], [0.299, 1.472, 17.808], [7.892, 8.933, 8.399], [4.98, 2.481, 14.195], [4.562, 0.267, 6.471], [6.863, 2.815, 7.537], [6.185, 6.549, 11.384], [10.241, 1.276, 12.311], [7.54, 8.875, 14.781], [6.354, 7.379, 10.006], [1.737, 2.535, 6.137], [1.404, 1.349, 7.214], [3.181, 6.99, 6.717], [0.969, 6.062, 10.067], [0.522, 5.616, 8.546], [4.098, 9.515, 7.338], [7.218, 5.73, 16.278], [8.776, 0.181, 16.188], [2.936, 9.624, 8.489], [5.341, 8.984, 8.227], [10.031, 4.957, 6.167], [8.728, 5.198, 16.401], [1.696, 6.51, 6.315], [0.258, 0.61, 10.964], [1.789, 0.022, 11.029], [3.772, 0.624, 12.571], [3.284, 7.019, 8.351], [5.412, 4.876, 8.222], [7.425, 7.556, 13.828], [0.405, 1.705, 9.738], [7.497, 5.576, 11.487], [1.871, 3.975, 6.906], [6.099, 1.643, 11.999], [6.883, 3.196, 5.942], [3.433, 4.864, 11.83], [4.618, 2.049, 12.7], [3.531, 8.483, 6.215], [2.912, 5.244, 13.307], [0.426, 2.668, 5.182], [3.397, 10.35, 11.157], [5.512, 3.273, 8.337], [0.095, 1.511, 8.169], [10.152, 6.018, 11.021], [6.3, 7.612, 12.646], [3.856, 3.248, 11.87], [9.329, 4.471, 13.031], [6.562, 4.777, 5.812], [4.551, 0.531, 10.186], [0.474, 2.369, 15.73], [8.556, 10.18, 9.217], [9.449, 0.382, 8.071], [4.343, 6.039, 6.137], [8.344, 2.953, 5.334], [7.432, 9.747, 16.157], [5.758, 2.774, 9.815], [3.589, 8.739, 10.798], [0.892, 5.282, 7.007], [4.426, 1.811, 6.095], [4.299, 2.592, 7.518], [5.72, 2.302, 5.247], [7.381, 1.717, 23.388], [0.392, 2.776, 19.722], [2.128, 0.574, 23.808], [0.35, 7.968, 19.649], [3.881, 1.724, 23.388], [3.825, 9.317, 18.186], [9.157, 0.128, 18.354], [2.125, 5.827, 23.816], [0.378, 2.977, 21.809], [9.128, 8.267, 23.757], [5.688, 6.808, 19.877], [1.814, 0.696, 16.429], [3.861, 2.704, 19.696], [5.633, 0.574, 23.811], [7.412, 4.155, 18.474], [2.126, 6.846, 20.008], [2.067, 1.558, 19.826], [7.399, 2.653, 19.739], [9.016, 9.346, 20.029], [0.376, 5.503, 22.001], [3.876, 6.977, 23.386], [2.204, 0.04, 18.476], [9.129, 9.635, 22.279], [5.492, 5.24, 18.467], [7.342, 7.946, 19.53], [0.487, 4.082, 18.182], [9.297, 5.236, 18.35], [7.636, 9.126, 17.748], [9.126, 5.825, 23.818], [0.378, 1.72, 23.389], [5.63, 9.638, 22.283], [5.51, 4.091, 20.164], [5.628, 5.83, 23.815], [2.139, 9.333, 20.15], [5.74, 9.361, 19.969], [2.121, 4.124, 20.184], [7.381, 0.252, 21.99], [5.628, 3.016, 23.763], [9.129, 3.012, 23.771], [2.128, 9.641, 22.279], [2.125, 8.268, 23.752], [0.377, 8.229, 21.799], [7.379, 6.974, 23.388], [0.377, 0.256, 21.993], [9.128, 4.384, 22.296], [7.388, 2.975, 21.81], [5.624, 8.27, 23.757], [3.886, 1.326, 18.088], [3.879, 8.229, 21.799], [3.761, 4.044, 18.189], [2.138, 5.416, 18.581], [6.991, 6.624, 17.675], [2.073, 8.778, 14.506], [5.533, 0.199, 18.37], [5.994, 10.455, 16.327], [7.383, 8.224, 21.801], [3.877, 5.502, 22.002], [5.584, 1.602, 19.923], [3.882, 0.255, 21.995], [5.628, 4.39, 22.293], [2.13, 3.015, 23.763], [9.26, 1.559, 19.825], [9.007, 6.816, 19.665], [0.418, 9.426, 18.231], [0.376, 6.976, 23.385], [0.461, 6.568, 18.139], [3.899, 7.934, 19.674], [9.127, 0.569, 23.809], [9.262, 4.094, 20.162], [7.38, 5.501, 22.002], [2.125, 4.388, 22.292], [3.88, 2.977, 21.806], [6.889, 2.555, 15.417], [7.367, 1.204, 18.268], [9.573, 0.715, 14.219], [5.935, 4.703, 16.414], [3.724, 1.487, 15.6], [6.919, 6.425, 14.861], [4.794, 5.715, 11.428], [4.34, 4.923, 14.896], [2.107, 7.789, 15.103], [3.838, 6.528, 18.161], [2.139, 6.804, 15.72], [8.21, 2.606, 12.601], [2.227, 5.195, 10.722], [0.857, 1.573, 16.554], [0.896, 4.487, 13.612]]}, "structure_after_r2SCAN": {"cell_angstrom": [10.5, 10.5, 29.0], "elements": "O O O O O Si Si O Si Si Si Si O O O O O O Si O O O Si O Si Si O Si Si O O O O O O Si O O O O Si O O O O Si Si Si O O O Si Si Si O O O O O O O Si O O O Si O O Si Si O O Hf Hf O Hf Hf O Hf O O O O O Hf O O O O Hf O O Hf Hf Hf Hf Hf O Hf O O Hf Hf O O O O O O O O Hf O O Hf O Hf O O O O O Hf O O Hf O O O O O Hf O O O O Hf O Hf O O O Hf O Ag O Ag O Ag O O Ag C O O Ag O C Ag", "tags": "111000101010110100111100010011000101110011101011010100111101110001110000212121122211121111122121111122212111222222222221211111122122211121121222111111111111111", "positions_angstrom": [[7.27, 0.536, 9.798], [1.427, 7.587, 9.975], [8.774, 6.825, 13.054], [3.056, 2.138, 5.304], [9.836, 2.84, 7.596], [6.588, 8.017, 8.553], [8.979, 5.529, 12.034], [6.633, 6.939, 7.349], [2.809, 8.216, 9.402], [5.746, 5.693, 6.861], [5.953, 1.255, 10.36], [9.728, 3.36, 6.042], [9.61, 10.032, 10.458], [0.027, 1.124, 17.542], [7.892, 8.933, 8.399], [4.889, 2.313, 14.157], [4.562, 0.267, 6.471], [6.863, 2.815, 7.537], [6.151, 6.344, 11.243], [10.419, 1.294, 12.331], [7.426, 8.566, 14.6], [6.317, 7.29, 9.947], [1.737, 2.535, 6.137], [1.404, 1.349, 7.214], [3.181, 6.99, 6.717], [0.986, 6.005, 10.054], [0.522, 5.616, 8.546], [4.098, 9.515, 7.338], [7.077, 5.371, 16.059], [8.596, -0.131, 15.982], [2.936, 9.624, 8.489], [5.341, 8.984, 8.227], [10.031, 4.957, 6.167], [8.584, 4.846, 16.173], [1.696, 6.51, 6.315], [0.299, 0.608, 10.942], [1.795, -0.054, 10.932], [3.749, 0.474, 12.535], [3.284, 7.019, 8.351], [5.412, 4.876, 8.222], [7.342, 7.245, 13.68], [0.422, 1.713, 9.733], [7.486, 5.396, 11.308], [1.871, 3.975, 6.906], [6.06, 1.536, 11.982], [6.883, 3.196, 5.942], [3.378, 4.692, 11.726], [4.555, 1.91, 12.655], [3.531, 8.483, 6.215], [2.748, 4.989, 13.169], [0.426, 2.668, 5.182], [3.398, 10.277, 11.089], [5.512, 3.273, 8.337], [0.095, 1.511, 8.169], [10.173, 5.908, 10.993], [6.24, 7.378, 12.512], [3.801, 3.067, 11.77], [9.312, 4.172, 12.808], [6.562, 4.777, 5.812], [4.535, 0.512, 10.14], [0.264, 2.091, 15.513], [8.554, 10.185, 9.213], [9.449, 0.382, 8.071], [4.343, 6.039, 6.137], [8.344, 2.953, 5.334], [7.258, 9.438, 15.937], [5.759, 2.76, 9.814], [3.625, 8.679, 10.762], [0.892, 5.282, 7.007], [4.426, 1.811, 6.095], [4.299, 2.592, 7.518], [5.72, 2.302, 5.247], [7.204, 1.241, 23.114], [0.207, 2.342, 19.453], [1.951, 0.097, 23.533], [0.175, 7.556, 19.371], [3.703, 1.248, 23.113], [3.666, 8.895, 17.924], [8.975, -0.267, 18.121], [1.948, 5.351, 23.541], [0.201, 2.501, 21.535], [8.951, 7.791, 23.482], [5.501, 6.364, 19.629], [1.598, 0.404, 16.184], [3.674, 2.265, 19.416], [5.456, 0.097, 23.536], [7.245, 3.763, 18.218], [1.949, 6.395, 19.708], [1.873, 1.104, 19.522], [7.215, 2.247, 19.471], [8.837, 8.905, 19.767], [0.198, 5.026, 21.726], [3.699, 6.501, 23.111], [2.046, -0.398, 18.177], [8.952, 9.158, 22.004], [5.32, 4.824, 18.209], [7.16, 7.511, 19.27], [0.296, 3.679, 17.949], [9.123, 4.834, 18.11], [7.417, 8.779, 17.508], [8.949, 5.349, 23.544], [0.2, 1.244, 23.114], [5.452, 9.162, 22.008], [5.346, 3.634, 19.889], [5.451, 5.353, 23.54], [1.966, 8.885, 19.862], [5.566, 8.918, 19.714], [1.954, 3.665, 19.9], [7.204, -0.224, 21.716], [5.45, 2.539, 23.488], [8.952, 2.536, 23.496], [1.95, 9.165, 22.005], [1.948, 7.792, 23.477], [0.2, 7.752, 21.524], [7.202, 6.498, 23.113], [0.2, -0.221, 21.718], [8.951, 3.908, 22.021], [7.21, 2.499, 21.535], [5.447, 7.793, 23.483], [3.717, 0.902, 17.81], [3.702, 7.753, 21.525], [3.609, 3.619, 17.923], [1.961, 4.981, 18.266], [6.834, 6.255, 17.458], [1.194, 7.151, 14.812], [5.364, -0.224, 18.121], [5.818, 10.145, 16.068], [7.206, 7.748, 21.526], [3.7, 5.025, 21.728], [5.399, 1.155, 19.663], [3.704, -0.221, 21.72], [5.451, 3.913, 22.018], [1.953, 2.538, 23.488], [9.07, 1.122, 19.603], [8.833, 6.39, 19.426], [0.235, 9.048, 17.972], [0.199, 6.5, 23.11], [0.273, 6.189, 17.867], [3.717, 7.489, 19.396], [8.95, 0.092, 23.534], [9.07, 3.647, 19.901], [7.203, 5.025, 21.727], [1.948, 3.912, 22.017], [3.703, 2.501, 21.531], [6.725, 2.072, 15.532], [7.184, 0.848, 17.994], [9.339, 0.565, 14.022], [5.804, 4.341, 16.19], [3.422, 1.428, 15.406], [6.778, 6.105, 14.672], [4.765, 5.507, 11.326], [4.251, 4.675, 14.659], [1.444, 6.146, 15.31], [3.669, 6.117, 17.871], [1.705, 5.132, 15.855], [7.843, 2.662, 12.665], [2.23, 5.067, 10.592], [0.622, 1.26, 16.324], [0.962, 3.282, 13.127]]}, "run_times": ["melt and quench of 2 cells with the learned potential PET-MAD, 64 runs (159 atoms): 2,135 to 7,452 s each on 4 vCPUs (AMD EPYC, Intel Xeon).", "r²SCAN relaxation, 126 runs (159 atoms): 114 to 886 s each on 16 vCPUs (AMD EPYC, Intel Xeon).", "HSE06 single point, 4 runs (159 atoms): 567 to 666 s each on 16 vCPUs (AMD EPYC, Intel Xeon)."]}